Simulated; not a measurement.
{"formula": "La3ZnAl", "space_group": "Cmcm", "property": "electric field gradients and quadrupole couplings", "method": {"name": "r²SCAN", "program": "dft", "known_error": "In our tests on 74 crystals, none a known magnet or with a U, 83 quadrupole couplings lay typically 10% from the measured ones, but small ones can be far off, and in four salts with nearly degenerate d orbitals Fe's Mössbauer splittings were mostly 1.6 to 3 times too large."}, "notes": ["The gradients are for atoms at rest. Vzz is the tensor's principal value of largest size. A coupling is the size of eQVzz/h, for the isotope's tabulated quadrupole moment Q (Stone, IAEA, INDC(NDS)-0833, 2021). A site's number counts its element's sites in the structure's order.", "At La1, La2, La3 and Zn, a coarser mesh of k-points may change the gradient by up to a quarter, or by 0.04 × 10²¹ V/m² where it is small.", "The gradients are those of the magnetic state, whose order, uneven filling of the orbitals or slight distortion can give a site a gradient or an asymmetry that the structure's symmetry forbids. Where it makes a site's atoms differ, the largest is given. An NQR line leaves out the hyperfine field of that order, which would split it.", "The remaining notes are on the crystal's structure and ground state.", "r²SCAN can give a metal moments that are too large, or that the real one lacks, and can choose the wrong order."], "caution": "Some of these results are doubtful; see the notes after them.", "structure": {"cell": {"a": 5.465, "b": 19.682, "c": 5.46}, "sites": [["La", "4c", 0, 0.0655, 0.25], ["La", "4c", 0, 0.2491, 0.25], ["La", "4c", 0, 0.4319, 0.25], ["Zn", "4c", 0, 0.655, 0.25], ["Al", "4c", 0, 0.8438, 0.25]], "relaxed_in": "r²SCAN", "starting_structure": "a calculated one from the Alexandria database"}, "values": {"sites": {"La1": {"Vzz_1e21_V_per_m2": 5.31, "asymmetry": 0.31, "isotope": "139La", "quadrupole_coupling_size_MHz": 26.5, "highest_NQR_line_MHz": 5.62}, "La2": {"Vzz_1e21_V_per_m2": 7.3, "asymmetry": 0.02, "isotope": "139La", "quadrupole_coupling_size_MHz": 36.3, "highest_NQR_line_MHz": 7.79}, "La3": {"Vzz_1e21_V_per_m2": 5.12, "asymmetry": 0.36, "isotope": "139La", "quadrupole_coupling_size_MHz": 25.5, "highest_NQR_line_MHz": 5.39}, "Zn": {"Vzz_1e21_V_per_m2": -0.7, "asymmetry": 0.06, "isotope": "67Zn", "quadrupole_coupling_size_MHz": 2.08, "highest_NQR_line_MHz": 0.622}, "Al": {"Vzz_1e21_V_per_m2": -0.1, "asymmetry": 0.83, "Vzz_axis": "along b", "isotope": "27Al", "quadrupole_coupling_size_MHz": 0.343, "highest_NQR_line_MHz": 0.093}}}, "ground_state": {"method": "r²SCAN", "program": "dft", "energy_above_hull_meV_per_atom": 43, "magnetic_order": "ferromagnetic", "kind_of_order_is_decided_in_this_method": false}, "notes_on_the_results": {"notes": ["By Löwdin's projections, Al's p orbital along the axis of Vzz holds 0.80 electrons, and the two across it 0.77 each on average. These counts move charge from anions to cations, so they compare only between sites with like neighbours, and to about 0.03 electron. In our tests an imbalance of under 0.2 electron followed the gradient poorly.", "Where the asymmetry is near 1, Vzz's sign and axis say little.", "The remaining notes are on the crystal's structure and ground state.", "The magnetic order is undecided, since a rougher run with opposed spins, which are slight within the atomic spheres, ended near or below parallel spins and wasn't followed up."]}, "run_times": {"this_property": ["r²SCAN single point with electric field gradients, 2 runs (10 atoms, spin-polarised): 43 s (720 k-points) and 2.5 min (1,350 k-points) on 16 vCPUs (AMD EPYC).", "r²SCAN single point (10 atoms, 336 k-points, spin-polarised): 46 s on 16 vCPUs (AMD EPYC).", "Together these used 64 vCPU-minutes."]}}